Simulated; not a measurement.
{"formula": "LaAuZn2Ga", "space_group": "Imm2", "property": "optical response and colour of a metal", "method": {"name": "r²SCAN", "program": "dft", "known_error": "In our tests on 21 metals, its reflectance near 633 nm missed the measured one by 4 percentage points in the median, but by 19 to 28 in copper, TiN and AuAl₂, and in an earlier test by 38 in VN."}, "notes": ["The spectrum is that of independent particles, without local fields or spin–orbit coupling. The free electrons' damping isn't calculated, but taken as 0.1 eV. The transitions between bands are smeared by 0.1 eV, and their lifetimes, which would smooth peaks and dips, are left out.", "A reflectance is a flat surface's at normal incidence, and the colour is that of its mirror reflection in daylight. They and ε are means over polarisations. The film is free-standing and has that mean ε, and the sunlight is AM1.5G. The sphere is far smaller than the wavelength, and a value for a range is a mean over photon energy. The dip is the lowest clear local minimum from 390 to 750 nm, and its place is only rough.", "r²SCAN puts the filled d bands of Au too high, so any transitions from them begin too low, in a true metal by some tenths of an eV. r²SCAN misplaces the f levels of La, so the transitions from or to them are unreliable.", "The lowest plasmon is taken as the first energy at which ε₁ rises through zero with an ε₂ under 2, or under 5 if that zero is sharp. The strongest peak of energy loss can lie far higher. Over 8 eV ε₁ often grazes zero, so the plasmon can be many eV wide, and another zero could have counted. Its energy hasn't been tested against measurement."], "values": {"unscreened_plasma_energy_of_free_electrons_eV": 5.13, "least_unscreened_plasma_energy_over_polarisations_eV": 5.02, "polarisation_of_plasmon_and_onset": "none, as they are those of the mean ε", "lowest_plasmon_eV": 12.3, "interband_onset_eV": null, "reflectance_percent": {"450 nm": 50, "550 nm": 56, "633 nm": 59, "650 nm": 60}, "permittivity_at_633_nm": {"ε1": -4.2, "ε2": 16}, "dip_in_reflectance": {"wavelength_nm": 400, "reflectance_percent": 35}, "interband_ε2": {"0.5 eV": 62, "0.75 eV": 49, "1 eV": 33, "1.25 eV": 23, "1.5 eV": 17, "2 eV": 16, "3 eV": 7.1, "5 eV": 8.2}, "plasmonic_quality_−ε1/ε2_at_633_nm": 0.25, "colour_CIELAB": {"L*": 80, "a*": -1, "b*": 7, "C*": 7}, "sunlight_absorbed_by_an_opaque_piece_percent": 37, "daylight_through_a_10_nm_film_percent": 29, "width_of_hyperbolic_range_eV": 0.0, "absorption_of_a_small_sphere_in_water_um2_per_um3": {"400 to 700 nm": 24, "700 to 1350 nm": 5.5}, "mean_interband_ε2_from_800_to_2500_nm": 35}, "structure": {"cell": {"a": 4.424, "b": 4.405, "c": 10.317}, "sites": [["La", "2a", 0, 0, 0], ["Au", "2b", 0, 0.5, 0.2475], ["Zn", "2a", 0, 0, 0.3794], ["Zn", "2b", 0, 0.5, 0.7501], ["Ga", "2a", 0, 0, 0.6173]], "relaxed_in": "r²SCAN", "starting_structure": "a calculated one from the Alexandria database"}, "ground_state": {"method": "r²SCAN", "program": "dft", "energy_above_hull_meV_per_atom": 38, "magnetic_order": "none"}, "notes_on_the_results": {"notes": ["The free electrons' plasma energy is 5.13 eV (5.1 along a, 5.0 along b and 5.3 along c). The mean ε₁ first rises through zero at 2.98 eV, but with an ε₂ of 7.2 that is too damped to count as a plasmon. The lowest zero that is sharp, or has little loss, is the plasmon at 12.30 eV.", "Up to 8 eV, the mean ε₂ of the transitions between bands has a local peak of 11 at 3.9 eV. It is already over 1 at 0.3 eV, the lowest energy that is looked at, so no onset is given. A clear window, in which it stays under 1 just above the plasmon, is looked for only where the plasmon lies under 5 eV.", "At 633 nm, by axis, ε is −0.16 + 20i along a, −5.3 + 22i along b and −7.0 + 7.1i along c. Depending on the polarisation, it reflects 54% along a, 60% along b and 64% along c, a contrast of 10 points.", "Between 0.5 and 5 eV, a small sphere of it in water absorbs with its most prominent peak at 2.86 eV, where its cross-section for each volume is 40 μm² per μm³ and ε is −3.3 + 7.1i for the polarisation that absorbs most. By 5 eV that cross-section has risen further, to 61. The sphere's plasmon needs ε₁ near −3.5 and a small ε₂.", "From 4.82 eV to 5.33 eV, ε₁ is negative for one polarisation and positive for another, and that is the widest of several such stretches. But to count as hyperbolic it has to be larger in size than ε₂ in both, and no such range is 0.05 eV wide. Within that stretch it comes nearest at 5.16 eV, where ε is −4.0 + 7.4i along a, −4.0 + 7.3i along b and 0.42 + 8.2i along c."]}, "run_times": {"this_property": ["r²SCAN single point with independent-particle optics (5 atoms, 600 k-points, 77 bands, k·p interpolation between the k-points): 75 s on 4 vCPUs (AMD EPYC)."]}}